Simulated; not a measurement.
{"formula": "Ba3FeIr2O9", "space_group": "P6_3/mmc", "property": "surface energy and work function", "of": {"face": "(1 0 -1 1)", "terminations": ["Ba2O6, with Ir at 0.31 Å beneath it as cut", "BaO, with Fe at 0.38 Å beneath it as cut"]}, "method": {"name": "r²SCAN on a slab", "program": "dft"}, "notes": ["The cut breaks 25.4 Ba–O (2.87 to 2.95 Å), 4.6 Fe–O (2.02 Å) and 1.2 Ir–O (1.97 Å) bonds per nm², for the two new faces together.", "The slab's two sides differ, so its energy and stress are their means, and any pair of numbers is in the order of the terminations.", "The slab is bare and stoichiometric. A learned potential (PET-OMat) chose its cut and starting positions, from which r²SCAN relaxed it, with its middle held.", "The values leave out spin–orbit coupling.", "The remaining notes are on the crystal's structure and ground state.", "Without a U, r²SCAN can turn an insulating oxide or halide with moments into a metal.", "The magnetic orders were compared without spin–orbit coupling, which is strong on Ir, and can change which is lowest.", "r²SCAN can give a metal moments that are too large, or that the real one lacks, and can choose the wrong order."], "caution": "Some of these results are doubtful; see the notes after them.", "structure": {"cell": {"a": 5.738, "c": 14.255}, "sites": [["Ba", "2b", 0, 0, 0.25], ["Ba", "4f", "1/3", "2/3", 0.0872], ["Fe", "2a", 0, 0, 0], ["Ir", "4f", "1/3", "2/3", 0.6558], ["O", "6h", 0.514, 0.028, 0.25], ["O", "12k", 0.1681, 0.3362, 0.5798]], "relaxed_in": "r²SCAN", "starting_structure": "a guess, made by putting other elements into another crystal's structure, and relaxing or resizing it with learned potentials", "slab": {"atoms": 90, "thickness_A": 14.1, "surface_cell": {"a": 5.74, "b": 15.37, "gamma": 79.2}}}, "values": {"mean_surface_energy_J_per_m2": null, "work_function_eV": null}, "ground_state": {"method": "r²SCAN", "program": "dft", "energy_above_hull_meV_per_atom": 0, "magnetic_order": "ferromagnetic"}, "notes_on_the_results": {"notes": ["The slab, or the cell that it's set against, may not have kept the crystal's state of spins and orbitals. So its figures are unreliable, and none is given as a value.", "In r²SCAN+U (U = 2.5 eV on Fe) the crystal is a metal. Here it's relaxed and cut without the U, which our slabs keep only for closed shells, or for magnets with a clear gap. The slab's d or f electrons may still have settled in other orbitals than the crystal's, which isn't checked directly.", "The remaining notes are on the crystal's structure and ground state.", "The Ir ions lie on a symmetry axis and, by a rough count from the net moment, may have their d level partly filled. Uniform strains that split it led to no clearly lower state, but no run started from a Jahn–Teller distortion that alternates from ion to ion. So r²SCAN could have missed a gap that needs such a distortion, or an order of the orbitals or charges.", "Spin–orbit coupling takes the ground state's density of states at the Fermi level from 0.24 to 0.31 per eV per atom."], "on_the_method": {"known_error": "None applies, since it gives no value."}}, "run_times": {"this_property": ["The learned potential PET-OMat, first guess at the structure, which DFT may not use (30 atoms): 9 s on 4 vCPUs (AMD EPYC).", "The learned potential PET-OMat, screening and relaxations of candidate slabs, 4 runs: from 87 s (at most 96 atoms, 1 face) to 5.1 min (at most 156 atoms, 6 faces) on 16 vCPUs (AMD EPYC), summing to 12 min.", "r²SCAN relaxation in a fixed cell, 5 runs (spin-polarised, cell with vacuum): from 67 s (30 atoms, 49 k-points, 7 steps) to 38 min (90 atoms, 21 k-points, 13 steps) on 16 vCPUs (Intel Xeon), summing to 76 min.", "r²SCAN single point, 9 runs (spin-polarised): from 60 s (30 atoms, 500 k-points) to 26 min (90 atoms, 40 k-points, cell with vacuum) on 16 vCPUs (Intel Xeon), summing to 75 min.", "Together these used 44 vCPU-hours.", "These runs were for 5 cuts of its faces together."]}}